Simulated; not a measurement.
{"formula": "TbVO4", "space_group": "I4_1/amd", "property": "relaxed structure and ground state", "method": {"name": "HSEsol", "program": "our DFT code", "in_general": "The crystal is relaxed with density functional theory in our DFT code, a plane-wave PAW code, using HSEsol, a hybrid of PBEsol with a quarter of exact exchange at short range, with spin. DFT starts from a learned potential's guess (PET-MAD or PET-OMat) where that lies near the starting structure, and from the starting structure too where the guess goes far. A few collinear magnetic orders are tried wherever a moment survives, and the relaxation keeps the starting symmetry unless such an order lowers it. All this is at 0 K, for perfectly ordered crystals, without zero-point energy, spin–orbit coupling, a Hubbard U or long-range dispersion forces. Here r²SCAN relaxes each crystal first and searches its magnetic orders. HSEsol then relaxes it again on a coarser k-mesh, and its energy is corrected to the usual mesh by the change that r²SCAN shows between the two. In HSE06, where we tested it, that leaves an error of about 2 meV per atom in an insulator, and up to 20 in a metal. Where both functionals give a crystal no moments and a gap of over 0.15 eV, and r²SCAN shows that the coarser mesh displaces its structure, that is corrected in the same way.", "caveats": ["Holding 4f in the core can leave false steps in formation energy against La and Lu, which keep it in the valence. We haven't measured them in HSEsol. A frozen 4f shell overstates the lanthanides' contraction. In our r²SCAN tests against measured cells, insulators' volumes were typically 2% too large with Pr or Nd and 1 to 2% too small with Dy to Tm, against 0.5% too large with Y, La or Lu.", "Tb's filled 4f level can really lie above the anions' bands, and narrow the gap greatly. Tb₂O₃'s measured optical gap is 3.8 eV (quoted by Gillen et al., arXiv:1208.0503), while in our test HSE06 gave 5.1 with that shell frozen.", "HSEsol keeps HSE06's screening length, which HSE06's authors chose partly by its agreement with 13 solids' measured band gaps, and this crystal may have been among them.", "Our PAW files hold the 4f electrons of Tb in the core, as those of a trivalent ion, so its 4f moments and levels are left out unless a method treats that shell by name."]}, "notes": ["Tb is calculated as trivalent, with its 4f electrons held in the core, so their moment and levels are left out. Its PAW file is pslibrary's, regenerated by Quantum ESPRESSO 7.5's atomic code with an added f projector that was set by agreement with VASP."], "values": {"volume_Å3_per_atom": 13.07, "density_g_per_cm3": 5.8, "formation_energy_eV_per_atom": -3.218, "band_gap_eV": 4.58, "least_direct_gap_eV": 4.58, "magnetic_order_without_4f_moments": "none"}, "structure": {"origin_choice": 2, "cell": {"a": 7.099, "c": 6.225}, "sites": [["Tb", "4a", 0, 0.75, 0.125], ["V", "4b", 0, 0.25, 0.375], ["O", "16h", 0, 0.0673, 0.2017]], "relaxed_in": "HSEsol", "starting_structure": "a measured one from the Crystallography Open Database", "before_relaxation": {"space_group": "I4_1/amd", "origin_choice": 2, "cell": {"a": 7.177, "c": 6.329}, "sites": [["Tb", "4a", 0, 0.75, 0.125], ["V", "4b", 0, 0.25, 0.375], ["O", "16h", 0, 0.065, 0.201]]}}, "measured": ["Measured at an unlisted temperature: a = 7.177 Å and c = 6.329 Å (Fuess and Kallel, Journal of Solid State Chemistry 5, 11, 1972; COD 1526059). The relaxed volume is 3.8% smaller. In the measured cell, the relaxed fractional coordinates put every atom within 0.02 Å of its measured place."], "notes_on_the_results": {"notes": ["Relaxed TbVO₄: space group I4_1/amd, 12 atoms in the primitive cell, 13.07 Å³ per atom, 5.80 g/cm³", "Neighbours: Tb has 8 O (4 at 2.30 and 4 at 2.41 Å) [distorted TbO₈ triangular dodecahedron]. V has 4 O at 1.69 Å [VO₄ tetrahedron, angles 100 to 114°]. O has 1 V at 1.69 Å and 2 Tb at 2.30 and 2.41 Å. The shortest Tb–V distance is 3.11 Å, Tb–Tb 3.88 Å and V–V 3.88 Å.", "Formation energy: −3.218 eV per atom, from hcp Tb (space group P6_3/mmc, with weak ferromagnetic 5d moments in HSEsol), bcc V (space group Im-3m, ferromagnetic in the lowest state that our search found in HSEsol, unlike the real metal) and O₂ molecules.", "Holding 4f in the core can leave false steps in formation energy against La and Lu, which keep it in the valence. We haven't measured them in HSEsol. A frozen 4f shell overstates the lanthanides' contraction. In our r²SCAN tests against measured cells, insulators' volumes were typically 2% too large with Pr or Nd and 1 to 2% too small with Dy to Tm, against 0.5% too large with Y, La or Lu. Tb's filled 4f level can really lie above the anions' bands, and narrow the gap greatly. Tb₂O₃'s measured optical gap is 3.8 eV (quoted by Gillen et al., arXiv:1208.0503), while in our test HSE06 gave 5.1 with that shell frozen.", "Magnetism: no moments. Tb's 4f moment is left out, since its 4f electrons are held in the core.", "r²SCAN had relaxed the crystal to 13.43 Å³ per atom.", "Band gap (HSEsol): 4.58 eV, direct, at Γ. On this structure r²SCAN's gap is 3.49 eV, and direct."]}, "run_times": {"this_calculation": ["Our DFT code, r²SCAN single point, 4 runs (12 atoms): from 4 s (3×3×3 k-mesh) to 24 s (256 k-points) on 4 vCPUs, summing to 44 s.", "Our DFT code, r²SCAN relaxation (12 atoms, 4×4×4 k-mesh, 6 steps): 7 s on 4 vCPUs (AMD EPYC 9R45).", "Our DFT code, HSEsol relaxation (12 atoms, 3×3×3 k-mesh, 6 steps): 1.7 min on 16 vCPUs (AMD EPYC).", "Our DFT code, r²SCAN single point with band energies, 3 runs (12 atoms, 4×4×4 k-mesh): from 5 s (bands at 9 k-points) to 14 s (bands at 60 k-points) on 4 vCPUs, summing to 29 s.", "Our DFT code, HSEsol single point with band energies (12 atoms, 32 k-points, bands at 1 k-point): 17 s on 16 vCPUs (AMD EPYC).", "Together these used 37 vCPU-minutes."]}}